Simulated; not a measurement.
{"formula": "Cu2Al2Se3S", "space_group": "C2", "property": "point defect", "of": {"defect": "V on Cu's site"}, "method": {"name": "DD-RSH-CAM supercell at one k-point, with the atoms held where r²SCAN left them after a search in PBEsol, and corrected for its size", "program": "Our DFT code for the hybrid's energies, with VASP 6.6.1 for the search and the defect's orbitals, our DFT code for the band gap and the permittivities, and pydefect 0.10.1 for the correction", "known_error": "Only four levels of V to Ni in semiconductors were checked, which were 0.5 eV from measured ones on average and up to 1.2. Those checks against measurement, and any on this hybrid's levels in the notes, took its energies from VASP, and weren't repeated with our DFT code's, which are used here."}, "notes": ["Charges from +4 to −4 were calculated, in a supercell of 48 atoms whose images lie 10.3 Å apart. There, at one mean-value k-point, away from Γ, VASP relaxed 47 defect structures with PBEsol, and then, with r²SCAN, the best at each charge that the defect held. A relaxation stops, often at its first step in the second functional, once it is predicted to gain under 4 meV more in the first or 8 meV in the second, and that gain is counted. One that runs out of steps may have up to 50 meV left. The size correction (after Kumagai and Oba) uses a static permittivity of 8.5 to 8.9 by axis.", "Only the nearest neighbours are listed, so longer bonds may be left out.", "The remaining notes are on the crystal's structure and ground state.", "r²SCAN puts Cu's and Ag's filled d levels too high, so such a compound's gap is typically 0.6 to 1.1 eV too narrow, and can close."], "caution": "Some of these results are doubtful; see the notes after them.", "values": {"host_band_gap_eV": 3.21, "stable_charges": [1, 0, -1], "transition_levels": [{"charges": "+1/0", "above_valence_band_eV": 2.5, "below_conduction_band_eV": 0.71}, {"charges": "0/-1", "above_valence_band_eV": 2.95, "below_conduction_band_eV": 0.26}]}, "structure": {"cell": {"a": 12.183, "b": 5.52, "c": 5.516, "beta": 116.53}, "sites": [["Cu", "4c", 0.1179, 0, 0.8519], ["Al", "4c", 0.1227, 0.4793, 0.3787], ["Se", "2a", 0, 0.7332, 0], ["Se", "4c", 0.2502, 0.7341, 0.7502], ["S", "2b", 0, 0.2471, 0.5]], "relaxed_in": "r²SCAN", "starting_structure": "a calculated one from the Open Quantum Materials Database"}, "ground_state": {"method": "r²SCAN", "program": "our DFT code", "energy_above_hull_meV_per_atom": 4, "magnetic_order": "none"}, "notes_on_the_results": {"notes": ["VASP then ran DD-RSH-CAM on six of the defect's structures and on the perfect cell, with the atoms held. Those are the states that were stable in r²SCAN or might become so, and the hybrid hasn't tested any other charge. The valence-band top is the perfect cell's highest level, moved by r²SCAN's step from its k-point to the true top, and the gap of 3.2 eV is DD-RSH-CAM's by our DFT code. DD-RSH-CAM's share of exact exchange falls from 100% at short range to 15% at long range, which is the inverse of the crystal's electronic permittivity, and is half way between at 0.4 Å. In our tests DD-RSH-CAM gives Cu₂O its measured gap, but makes those of CuCl, CuBr and CuI 0.5 to 0.8 eV too wide. Our DFT code then ran each of VASP's DD-RSH-CAM supercells again, with its own PAW files, starting from VASP's spins, and sought no other spin. The hybrid's energies and forces, the potentials for its size corrections and the perfect cell's levels are all our DFT code's. VASP's runs give only the shapes and heights of the defect's orbitals, which decide whether a state counts, and the atoms' shares of the spin.", "As the Fermi level rises through the gap, the defect's charge goes from +1 to 0, then −1. (+1/0) lies 2.50 eV above the valence-band top and 0.71 eV below the conduction-band bottom. (0/−1) lies 2.95 eV above the valence-band top and 0.26 eV below the conduction-band bottom.", "Counting from the valence-band top, the study from r²SCAN's energies, in HSE06's gap of 2.5 eV, has (+2/+1) at 0.29 eV; (+1/0) at 1.76 eV. That puts (+2/+1) 2.17 eV and (+1/0) 0.70 eV below HSE06's conduction-band bottom.", "At a charge of +1, with three unpaired electrons and 97% of the atoms' spin on one V, it has 1 S at 2.40 Å and 3 Se at 2.52 to 2.57 Å, where Cu had 1 S at 2.28 Å and 3 Se at 2.43 Å. At a charge of 0, with four unpaired electrons and 93% of the atoms' spin on one V, it has 1 S at 2.37 Å and 3 Se at 2.56 to 2.70 Å, where Cu had 1 S at 2.28 Å and 3 Se at 2.43 Å, and lies 0.4 Å off the site. At a charge of −1, with three unpaired electrons and 95% of the atoms' spin on one V, it has 1 S at 2.38 Å, 3 Se at 2.57 to 2.72 Å and 1 Al at 2.64 Å, where Cu had 1 S at 2.28 Å and 3 Se at 2.43 Å, and lies 0.4 Å off the site, and one Al atom has moved 0.9 Å towards the defect's site.", "At a charge of −4 at least one starting structure didn't settle, or rearranged the whole cell, and is left out. Where V has a partly filled d or f shell, its levels are less sure, since its structures and spins are r²SCAN's, and a hybrid too can misplace such a shell."]}, "run_times": {"this_property": ["Our DFT code, r²SCAN DFPT permittivity and Born charges with their ground state (8 atoms, 96 k-points, further k-points of its own for the field's response): 49 s on 16 vCPUs (AMD EPYC).", "Our DFT code, RPA@r²SCAN dielectric matrix at one q-point with its ground state (8 atoms, 4 k-points, 692 empty bands, 150 eV screening cutoff): 14 s on 16 vCPUs (AMD EPYC).", "Our DFT code, DD-RSH-CAM single point (8 atoms, 60 k-points): 55 s on 16 vCPUs (AMD EPYC).", "Our DFT code, DD-RSH-CAM's screened stand-in single point with band energies (8 atoms, 60 k-points, bands at 2 k-points): 63 s on 16 vCPUs (AMD EPYC).", "Our DFT code, r²SCAN single point (8 atoms, 60 k-points): 9 s on 4 vCPUs (Intel Xeon).", "Our DFT code, HSE06 single point with band energies (8 atoms, 60 k-points, bands at 2 k-points): 64 s on 16 vCPUs (AMD EPYC).", "Our DFT code, r²SCAN single point with band energies (8 atoms, 135 k-points, bands at 4 k-points): 18 s on 4 vCPUs (Intel Xeon 6975P-C).", "Our DFT code, r²SCAN DFPT Γ-point phonons, permittivity and Born charges with their ground state (8 atoms, 96 k-points, further k-points of its own for the field's response): 1.9 min on 4 vCPUs (AMD EPYC 9R45).", "pydefect, finite-size charge corrections, 59 runs: 2 to 3 s each on 4 vCPUs, summing to 2.2 min.", "Our DFT code, DD-RSH-CAM single point of a supercell, 7 runs (48 atoms, 1 k-point): from 3.5 min to 13 min (both of those: spin-polarised) on 4 vCPUs (Intel Xeon), summing to 56 min.", "Its runs, timed or not, include those on the perfect crystal, and the semilocal search for the defect's structures."]}}